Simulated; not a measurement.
{"material": "monolayer PtS₂ on Pd(111)", "family": "contacts to monolayer semiconductors", "design": {"channel": "PtS2", "contact": "Pd", "face": null}, "system": "monolayer PtS₂ on Pd(111)", "channel": "PtS₂", "contact": "Pd", "contact_structure": "fcc", "contact_face": "(111)", "method": "One unstrained sheet on a slab of the contact, relaxed in r²SCAN+rVV10 by our DFT code, with 0.1 eV of Gaussian smearing, from a structure that the learned potential PET-MAD had chosen and relaxed. The free sheet's HSE06 band edges, with spin–orbit shifts from r²SCAN in VASP, are placed by the electrostatic potential at the sheet's innermost atoms. The values are the cells' weighted mean.", "check_against_measurements": {"summary": "Against published spectra of 18 monolayers on clean conductors (such as those of Bruix et al.), hole barriers were 0.20 eV off (root mean square, and 0.64 at worst), and the change from one channel to another 0.13 eV off, while three monolayer transistors' electron barriers (Xing et al. and Liu et al.) were 0.16 to 0.63 eV under the calculated ones. The change from one contact to another is much less sure: in those spectra it was 0.23 eV off, no better than predicting no change (0.20), and in devices, mostly of thicker flakes that were calculated as one sheet, it was 0.34 eV off against 0.42, a gain that rests on one laboratory's series, with only 5 of 14 large calculated changes measured at half their size or more. One more measured contact gave no result, as its relaxation didn't settle. A later comparison, with one spectrum each of MoSSe, WSSe, PtTe₂, phosphorene, arsenene and PbI₂ (such as that of Sakano et al.), was worse: their hole barriers were 0.38 eV off (0.73 for phosphorene), and a change of channel 0.41 eV, against 0.73 for predicting none. Beyond those, only the dichalcogenides of Mo and W, PtSe₂, InSe and GaSe were compared. The other properties, the metallic compounds and most of the other contacts weren't.", "properties": {"electron barrier": {"bar": "missed, with an error of 0.23 eV in a change of contact in spectra, against 0.20 for predicting no change, though it met the bar in devices and, over all the spectra, for a change of channel", "least_change_taken_as_resolved": "0.45 eV"}, "hole barrier": {"bar": "missed, with an error of 0.23 eV in a change of contact in spectra, against 0.20 for predicting no change, though it met the bar in devices and, over all the spectra, for a change of channel", "least_change_taken_as_resolved": "0.45 eV"}}, "failed": {"a barrier's change between two contacts, against spectra": "an error in a change of 0.23 eV, against a bar of 0.40 and 0.20 for predicting no change, though it beat that against devices"}}, "limits": "This is an ideal, clean and static contact to an undoped sheet, unlike a metal that is evaporated straight onto one. The free sheet's edges are moved rigidly, which leaves out the contact's screening of the gap and the mixing of their states. Barriers read from transistors can be far lower. Only pure Fe, Co and Ni have spin, and no charge density wave is looked for. The sheet can shift one thin slab's work function by up to about 0.3 eV.", "caution": "Some of these results are doubtful; see the notes after them.", "definitions": "The electron barrier is the sheet's conduction edge less the Fermi level, and the hole barrier the Fermi level less its valence edge. The spacing is between the two facing planes of atoms. The work of separation parts the two without letting either relax.", "free_sheet": {"structure": "1T", "lattice_A": [3.523, 3.523], "ionisation_energy_eV": 6.964, "electron_affinity_eV": 4.313}, "values": {"electron_barrier_eV": 1.262, "hole_barrier_eV": 1.388, "work_function_of_slab_underside_eV": 5.386, "vacuum_level_change_on_adding_sheet_eV": 0.045, "rigid_work_of_separation_J_per_m2": 1.725, "spacing_between_outer_planes_A": 2.119}, "cells": [{"contact_thickness": "4 planes", "contact_strains": [-0.0215, -0.0215], "area_A2": 75.25, "weight": 0.5, "values": {"electron_barrier_eV": 1.273, "hole_barrier_eV": 1.377, "work_function_of_slab_underside_eV": 5.401, "vacuum_level_change_on_adding_sheet_eV": 0.042, "rigid_work_of_separation_J_per_m2": 1.703, "spacing_between_outer_planes_A": 2.12}, "largest_force_eV_per_A": 0.013, "structure_from_learned_potential": {"cell_A": [[-1.762, 9.154, 0.0], [-7.047, -6.103, 0.0], [0.0, 0.0, 25.707]], "symbols": ["Pt", "S", "S", "Pt", "S", "S", "Pt", "S", "S", "Pt", "S", "S", "Pt", "S", "S", "Pt", "S", "S", "Pt", "S", "S", "Pd", "Pd", "Pd", "Pd", "Pd", "Pd", "Pd", "Pd", "Pd", "Pd", "Pd", "Pd", "Pd", "Pd", "Pd", "Pd", "Pd", "Pd", "Pd", "Pd", "Pd", "Pd", "Pd", "Pd", "Pd", "Pd", "Pd", "Pd", "Pd", "Pd", "Pd", "Pd", "Pd", "Pd", "Pd", "Pd", "Pd", "Pd", "Pd", "Pd", "Pd", "Pd", "Pd", "Pd", "Pd", "Pd", "Pd", "Pd"], "positions_A": [[-11.031, -0.854, 17.431], [-11.033, 1.196, 18.706], [-9.316, 0.189, 16.167], [-12.796, 2.202, 17.391], [-12.8, 4.26, 18.602], [-11.056, 3.175, 16.125], [-9.278, 2.2, 17.384], [-9.273, 4.257, 18.592], [-7.52, 3.231, 16.029], [-11.029, 5.263, 17.316], [-10.997, 7.264, 18.623], [-9.276, 6.271, 15.976], [-5.753, 2.202, 17.32], [-5.778, 4.212, 18.632], [-3.967, 3.258, 16.084], [-7.516, 5.246, 17.324], [-7.532, 7.277, 18.604], [-5.702, 6.262, 16.176], [-9.26, 8.292, 17.32], [-9.248, 10.331, 18.598], [-7.51, 9.3, 16.015], [0.031, -0.015, 13.965], [-0.888, 4.56, 13.956], [-1.755, 2.03, 13.947], [-2.61, -0.489, 13.937], [-3.54, -3.028, 13.944], [-2.629, 6.584, 13.94], [-3.559, 4.053, 13.942], [-4.404, 1.539, 13.954], [-5.274, -0.982, 13.953], [-6.174, -3.535, 13.95], [-6.193, 3.563, 13.962], [-7.03, 0.997, 13.944], [-7.34, 2.543, 11.634], [-6.459, -2.034, 11.634], [-0.294, 1.526, 11.634], [-1.174, -1.017, 11.634], [-3.817, 5.594, 11.634], [-1.174, 6.102, 11.634], [-2.055, 3.56, 11.634], [-2.936, 1.017, 11.634], [-3.817, -1.526, 11.634], [-4.698, -4.068, 11.634], [-4.698, 3.051, 11.634], [-5.578, 0.508, 11.634], [-5.872, 2.034, 9.325], [-4.991, -2.543, 9.325], [-7.634, 4.068, 9.325], [-1.468, 7.628, 9.325], [-2.349, 5.085, 9.325], [-6.753, -0.508, 9.325], [-0.587, 3.051, 9.325], [-1.468, 0.508, 9.325], [-2.349, -2.034, 9.325], [-4.991, 4.577, 9.325], [-3.23, 2.543, 9.325], [-4.11, 0.0, 9.325], [-4.404, 1.526, 7.0], [-5.285, 6.102, 7.0], [-6.166, 3.56, 7.0], [-7.047, 1.017, 7.0], [-0.881, 4.577, 7.0], [-5.285, -1.017, 7.0], [-6.166, -3.56, 7.0], [0.0, 0.0, 7.0], [-2.642, 6.611, 7.0], [-3.523, 4.068, 7.0], [-1.762, 2.034, 7.0], [-2.642, -0.508, 7.0]]}, "structure_after_dft": {"cell_A": [[-1.762, 9.154, 0.0], [-7.047, -6.103, 0.0], [0.0, 0.0, 25.707]], "symbols": ["Pt", "S", "S", "Pt", "S", "S", "Pt", "S", "S", "Pt", "S", "S", "Pt", "S", "S", "Pt", "S", "S", "Pt", "S", "S", "Pd", "Pd", "Pd", "Pd", "Pd", "Pd", "Pd", "Pd", "Pd", "Pd", "Pd", "Pd", "Pd", "Pd", "Pd", "Pd", "Pd", "Pd", "Pd", "Pd", "Pd", "Pd", "Pd", "Pd", "Pd", "Pd", "Pd", "Pd", "Pd", "Pd", "Pd", "Pd", "Pd", "Pd", "Pd", "Pd", "Pd", "Pd", "Pd", "Pd", "Pd", "Pd", "Pd", "Pd", "Pd", "Pd", "Pd", "Pd"], "positions_A": [[-11.047, -0.869, 17.415], [-11.052, 1.172, 18.694], [-9.323, 0.177, 16.159], [-12.813, 2.187, 17.387], [-12.816, 4.235, 18.592], [-11.067, 3.161, 16.125], [-9.289, 2.187, 17.39], [-9.283, 4.249, 18.576], [-7.533, 3.201, 16.019], [-11.048, 5.243, 17.319], [-11.016, 7.245, 18.596], [-9.291, 6.254, 15.955], [-5.77, 2.186, 17.333], [-5.787, 4.203, 18.615], [-3.996, 3.225, 16.063], [-7.533, 5.234, 17.32], [-7.557, 7.264, 18.578], [-5.721, 6.249, 16.163], [-9.279, 8.282, 17.316], [-9.264, 10.317, 18.592], [-7.521, 9.304, 15.999], [0.043, -0.003, 13.96], [-0.896, 4.567, 13.952], [-1.748, 2.027, 13.948], [-2.609, -0.492, 13.938], [-3.536, -3.025, 13.943], [-2.63, 6.595, 13.941], [-3.551, 4.053, 13.932], [-4.4, 1.537, 13.971], [-5.284, -0.979, 13.937], [-6.169, -3.527, 13.951], [-6.18, 3.569, 13.96], [-7.024, 1.007, 13.954], [-7.34, 2.543, 11.624], [-6.459, -2.034, 11.624], [-0.294, 1.526, 11.624], [-1.174, -1.017, 11.624], [-3.817, 5.594, 11.624], [-1.174, 6.102, 11.624], [-2.055, 3.56, 11.624], [-2.936, 1.017, 11.624], [-3.817, -1.526, 11.624], [-4.698, -4.068, 11.624], [-4.698, 3.051, 11.624], [-5.578, 0.508, 11.624], [-5.872, 2.034, 9.329], [-4.991, -2.543, 9.329], [-7.634, 4.068, 9.329], [-1.468, 7.628, 9.329], [-2.349, 5.085, 9.329], [-6.753, -0.508, 9.329], [-0.587, 3.051, 9.329], [-1.468, 0.508, 9.329], [-2.349, -2.034, 9.329], [-4.991, 4.577, 9.329], [-3.23, 2.543, 9.329], [-4.11, 0.0, 9.329], [-4.404, 1.526, 7.023], [-5.285, 6.102, 7.023], [-6.166, 3.56, 7.023], [-7.047, 1.017, 7.023], [-0.881, 4.577, 7.023], [-5.285, -1.017, 7.023], [-6.166, -3.56, 7.023], [0.0, 0.0, 7.023], [-2.642, 6.611, 7.023], [-3.523, 4.068, 7.023], [-1.762, 2.034, 7.023], [-2.642, -0.508, 7.023]]}}, {"contact_thickness": "5 planes", "contact_strains": [-0.0215, -0.0215], "area_A2": 75.25, "weight": 0.5, "values": {"electron_barrier_eV": 1.251, "hole_barrier_eV": 1.399, "work_function_of_slab_underside_eV": 5.37, "vacuum_level_change_on_adding_sheet_eV": 0.049, "rigid_work_of_separation_J_per_m2": 1.748, "spacing_between_outer_planes_A": 2.117}, "largest_force_eV_per_A": 0.015, "structure_from_learned_potential": {"cell_A": [[-1.762, 9.154, 0.0], [-7.047, -6.103, 0.0], [0.0, 0.0, 28.015]], "symbols": ["Pt", "S", "S", "Pt", "S", "S", "Pt", "S", "S", "Pt", "S", "S", "Pt", "S", "S", "Pt", "S", "S", "Pt", "S", "S", "Pd", "Pd", "Pd", "Pd", "Pd", "Pd", "Pd", "Pd", "Pd", "Pd", "Pd", "Pd", "Pd", "Pd", "Pd", "Pd", "Pd", "Pd", "Pd", "Pd", "Pd", "Pd", "Pd", "Pd", "Pd", "Pd", "Pd", "Pd", "Pd", "Pd", "Pd", "Pd", "Pd", "Pd", "Pd", "Pd", "Pd", "Pd", "Pd", "Pd", "Pd", "Pd", "Pd", "Pd", "Pd", "Pd", "Pd", "Pd", "Pd", "Pd", "Pd", "Pd", "Pd", "Pd", "Pd", "Pd", "Pd", "Pd", "Pd", "Pd"], "positions_A": [[-11.031, -0.854, 19.739], [-11.033, 1.197, 21.015], [-9.316, 0.189, 18.475], [-12.796, 2.203, 19.699], [-12.8, 4.261, 20.911], [-11.056, 3.176, 18.433], [-9.278, 2.2, 19.692], [-9.274, 4.257, 20.9], [-7.52, 3.232, 18.338], [-11.03, 5.263, 19.625], [-10.997, 7.265, 20.931], [-9.277, 6.271, 18.284], [-5.753, 2.202, 19.629], [-5.779, 4.213, 20.94], [-3.967, 3.258, 18.393], [-7.517, 5.247, 19.632], [-7.533, 7.278, 20.912], [-5.702, 6.262, 18.484], [-9.26, 8.292, 19.629], [-9.248, 10.331, 20.907], [-7.511, 9.301, 18.323], [0.031, -0.016, 16.274], [-0.889, 4.56, 16.265], [-1.756, 2.029, 16.256], [-2.61, -0.49, 16.245], [-3.54, -3.029, 16.252], [-2.629, 6.584, 16.248], [-3.559, 4.052, 16.25], [-4.404, 1.538, 16.263], [-5.274, -0.983, 16.261], [-6.174, -3.536, 16.259], [-6.194, 3.562, 16.271], [-7.03, 0.996, 16.253], [-7.34, 2.543, 13.94], [-6.459, -2.034, 13.94], [-0.294, 1.526, 13.94], [-1.174, -1.017, 13.94], [-3.817, 5.594, 13.94], [-1.174, 6.102, 13.94], [-2.055, 3.56, 13.94], [-2.936, 1.017, 13.94], [-3.817, -1.526, 13.94], [-4.698, -4.068, 13.94], [-4.698, 3.051, 13.94], [-5.578, 0.508, 13.94], [-5.872, 2.034, 11.629], [-4.991, -2.543, 11.629], [-7.634, 4.068, 11.629], [-1.468, 7.628, 11.629], [-2.349, 5.085, 11.629], [-6.753, -0.508, 11.629], [-0.587, 3.051, 11.629], [-1.468, 0.508, 11.629], [-2.349, -2.034, 11.629], [-4.991, 4.577, 11.629], [-3.23, 2.543, 11.629], [-4.11, 0.0, 11.629], [-4.404, 1.526, 9.325], [-5.285, 6.102, 9.325], [-6.166, 3.56, 9.325], [-7.047, 1.017, 9.325], [-0.881, 4.577, 9.325], [-5.285, -1.017, 9.325], [-6.166, -3.56, 9.325], [0.0, 0.0, 9.325], [-2.642, 6.611, 9.325], [-3.523, 4.068, 9.325], [-1.762, 2.034, 9.325], [-2.642, -0.508, 9.325], [-2.936, 1.017, 7.0], [-3.817, 5.594, 7.0], [-4.698, 3.051, 7.0], [-5.578, 0.508, 7.0], [-6.459, -2.034, 7.0], [-3.817, -1.526, 7.0], [-6.459, 5.085, 7.0], [-7.34, 2.543, 7.0], [-1.174, 6.102, 7.0], [-2.055, 3.56, 7.0], [-0.294, 1.526, 7.0], [-1.174, -1.017, 7.0]]}, "structure_after_dft": {"cell_A": [[-1.762, 9.154, 0.0], [-7.047, -6.103, 0.0], [0.0, 0.0, 28.015]], "symbols": ["Pt", "S", "S", "Pt", "S", "S", "Pt", "S", "S", "Pt", "S", "S", "Pt", "S", "S", "Pt", "S", "S", "Pt", "S", "S", "Pd", "Pd", "Pd", "Pd", "Pd", "Pd", "Pd", "Pd", "Pd", "Pd", "Pd", "Pd", "Pd", "Pd", "Pd", "Pd", "Pd", "Pd", "Pd", "Pd", "Pd", "Pd", "Pd", "Pd", "Pd", "Pd", "Pd", "Pd", "Pd", "Pd", "Pd", "Pd", "Pd", "Pd", "Pd", "Pd", "Pd", "Pd", "Pd", "Pd", "Pd", "Pd", "Pd", "Pd", "Pd", "Pd", "Pd", "Pd", "Pd", "Pd", "Pd", "Pd", "Pd", "Pd", "Pd", "Pd", "Pd", "Pd", "Pd", "Pd"], "positions_A": [[-11.049, -0.87, 19.713], [-11.053, 1.17, 20.992], [-9.324, 0.176, 18.457], [-12.813, 2.187, 19.685], [-12.816, 4.234, 20.89], [-11.067, 3.159, 18.424], [-9.29, 2.185, 19.689], [-9.284, 4.248, 20.873], [-7.532, 3.2, 18.316], [-11.049, 5.242, 19.616], [-11.018, 7.243, 20.892], [-9.292, 6.255, 18.253], [-5.772, 2.186, 19.633], [-5.789, 4.204, 20.913], [-3.999, 3.221, 18.36], [-7.534, 5.235, 19.618], [-7.558, 7.264, 20.875], [-5.722, 6.25, 18.461], [-9.28, 8.281, 19.615], [-9.267, 10.316, 20.891], [-7.523, 9.305, 18.296], [0.044, -0.002, 16.26], [-0.896, 4.566, 16.252], [-1.746, 2.028, 16.254], [-2.606, -0.49, 16.235], [-3.538, -3.023, 16.238], [-2.63, 6.593, 16.236], [-3.551, 4.053, 16.232], [-4.397, 1.539, 16.276], [-5.283, -0.978, 16.238], [-6.171, -3.526, 16.255], [-6.182, 3.572, 16.262], [-7.024, 1.006, 16.259], [-7.34, 2.543, 13.928], [-6.459, -2.034, 13.928], [-0.294, 1.526, 13.928], [-1.174, -1.017, 13.928], [-3.817, 5.594, 13.928], [-1.174, 6.102, 13.928], [-2.055, 3.56, 13.928], [-2.936, 1.017, 13.928], [-3.817, -1.526, 13.928], [-4.698, -4.068, 13.928], [-4.698, 3.051, 13.928], [-5.578, 0.508, 13.928], [-5.872, 2.034, 11.63], [-4.991, -2.543, 11.63], [-7.634, 4.068, 11.63], [-1.468, 7.628, 11.63], [-2.349, 5.085, 11.63], [-6.753, -0.508, 11.63], [-0.587, 3.051, 11.63], [-1.468, 0.508, 11.63], [-2.349, -2.034, 11.63], [-4.991, 4.577, 11.63], [-3.23, 2.543, 11.63], [-4.11, 0.0, 11.63], [-4.404, 1.526, 9.338], [-5.285, 6.102, 9.338], [-6.166, 3.56, 9.338], [-7.047, 1.017, 9.338], [-0.881, 4.577, 9.338], [-5.285, -1.017, 9.338], [-6.166, -3.56, 9.338], [0.0, 0.0, 9.338], [-2.642, 6.611, 9.338], [-3.523, 4.068, 9.338], [-1.762, 2.034, 9.338], [-2.642, -0.508, 9.338], [-2.936, 1.017, 7.037], [-3.817, 5.594, 7.037], [-4.698, 3.051, 7.037], [-5.578, 0.508, 7.037], [-6.459, -2.034, 7.037], [-3.817, -1.526, 7.037], [-6.459, 5.085, 7.037], [-7.34, 2.543, 7.037], [-1.174, 6.102, 7.037], [-2.055, 3.56, 7.037], [-0.294, 1.526, 7.037], [-1.174, -1.017, 7.037]]}}], "notes_on_the_results": {"notes": ["the sheet is chemically bound, by over 1 J/m², so mixed states may lie in its gap, and the barriers only say where the free sheet's edges would lie"]}, "run_times": ["starting structure from the learned potential PET-MAD, 2 runs (69 to 81 atoms): 48 to 51 s each on 16 vCPUs (AMD EPYC).", "r²SCAN+rVV10 relaxation in our DFT code, 2 runs (69 to 81 atoms): 456 to 520 s each on 16 vCPUs (AMD EPYC, Intel Xeon).", "r²SCAN+rVV10 single point in our DFT code, 2 runs (69 to 81 atoms): 124 to 182 s each on 60 vCPUs (AMD EPYC).", "r²SCAN+rVV10 single points on the whole and its two parts in our DFT code, 2 runs (69 to 81 atoms): 104 to 136 s each on 16 vCPUs (AMD EPYC)."]}